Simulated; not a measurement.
{"formula": "ScCo2RuC", "space_group": "P4/mmm", "property": "magnetic moments under pressure", "method": {"name": "r²SCAN, from cells of slightly less and more volume with the shape and atoms relaxed, at 0 K", "program": "dft", "known_error": "In our tests of r²SCAN on three strongly magnetic metals, the net moment's fall with pressure was within 12% of the measured one in two of them, but three times too small in YFe₂, and in 29 crystals whose d ln m/d ln V was 1 or more, another meta-GGA found no magnetic order in half, and typically differed by a factor of two in the rest."}, "notes": ["The remaining notes are on the crystal's structure and ground state.", "r²SCAN puts the magnetic metals Cr, Fe and Co too low in energy beside many of their compounds, so one that has been made can seem unstable, most of all where that element is among its competing phases.", "r²SCAN can give a metal moments that are too large, or that the real one lacks, and can choose the wrong order."], "values": {"log_moment_slope_with_log_volume": 2.79, "hydrostatic_bulk_modulus_GPa": 203}, "structure": {"cell": {"a": 3.838, "c": 4.029}, "sites": [["Sc", "1a", 0, 0, 0], ["Co", "2e", 0, 0.5, 0.5], ["Ru", "1c", 0.5, 0.5, 0], ["C", "1d", 0.5, 0.5, 0.5]], "relaxed_in": "r²SCAN", "starting_structure": "a calculated one from the Open Quantum Materials Database"}, "ground_state": {"method": "r²SCAN", "program": "dft", "energy_above_hull_meV_per_atom": 55, "magnetic_order": "antiferromagnetic"}, "notes_on_the_results": {"notes": ["With 2% less and more volume (steps of 0.02 in ln V), and the shape and atoms relaxed, in the same magnetic order, the pressure changes by +4.24 and −3.87 GPa, which is a bulk modulus of 203 GPa. Each 1% of volume changes a by 0.36% and c by 0.28%.", "The integral of the spin density's size, which is 0.52 μB per atom, changes by −5.61% when squeezed and by +5.56% when stretched, so d ln m/d ln V is 2.79."]}, "run_times": {"this_property": ["r²SCAN relaxation in a fixed cell, 5 runs (10 atoms, 726 k-points, spin-polarised, 1 step): 16 to 22 s each on 16 vCPUs (AMD EPYC), summing to 92 s."]}}